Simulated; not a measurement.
{"formula": "HgTe", "space_group": "F-43m", "property": "the optical frequencies, with the atoms that move in each", "method": {"name": "lattice dynamics at Γ, starting from the crystal as relaxed in r²SCAN+D4", "program": "our DFT code", "run_in": "r²SCAN+D4", "as_run": ["Our DFT code calculated the vibrations at Γ from displacements in r²SCAN+D4, for the relaxed crystal."], "in_general": "The harmonic frequencies at the zone centre of the primitive cell are calculated in the ground state's own method and magnetic order, for a metal or an insulator. They leave out the longitudinal shift, anharmonicity and the rest of the zone, so they can't show that a crystal is stable. Against 15 or more crystals' measurements, r²SCAN's and HSE06's highest frequency was typically 2 or 3% off, more if soft. Our DFT code gives the force constants, or VASP the forces on displaced atoms, from which our own scripts take them. The scripts impose the crystal's symmetry and the acoustic sum rule, and find the modes."}, "notes": ["Our DFT code calculated the vibrations at Γ from displacements in r²SCAN+D4, for the relaxed crystal."], "values": {"lowest_optical_vibration_at_Γ_in_cm⁻¹": 104, "highest_vibration_at_Γ_without_the_longitudinal_shift_in_cm⁻¹": 104}, "structure": {"cell": {"a": 6.543}, "sites": [["Hg", "4a", 0, 0, 0], ["Te", "4c", 0.25, 0.25, 0.25]], "relaxed_in": "r²SCAN+D4", "starting_structure": "a measured one from the Crystallography Open Database"}, "notes_on_the_results": {"notes": ["Optical vibrations at Γ in cm⁻¹: 104 (×3). Its kinetic energy is 61% Te and 39% Hg.", "Each element's frequency in cm⁻¹, if one of its atoms moved in every primitive cell, all in step, with the other atoms held, as a root mean square over sites and directions: Hg 65 and Te 81. The root mean square of all the frequencies at Γ, with the three acoustic ones as zero, is 74 cm⁻¹."]}, "run_times": {"this_calculation": ["Our DFT code, r²SCAN+D4 finite-difference Γ-point phonons with their ground state (2 atoms, 14×14×14 k-mesh): 25 s on 16 vCPUs (Intel Xeon)."]}}